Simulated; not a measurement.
{"formula": "KUNbO6", "space_group": "Pnma", "property": "relaxed structure and formation energy", "method": {"name": "r²SCAN", "program": "dft", "known_error": "On compounds of Pa to Cm in our tests, with or without rVV10, it missed over 50 measured formation enthalpies by 0.07 to 0.08 eV per atom and 147 volumes by 2.2% on average. Its competing phases and elements may have used any of our builds. Put on one zero, their energies agreed within 0.13 meV per atom in nine of ten, but about one magnetic run in fifty ended in another state."}, "notes": ["A learned potential took the relaxation's first steps, and DFT finished it. No distortion of lower symmetry was looked for, except any that an order of spins or orbitals brings, so the crystal may be unstable against one.", "The values with spin–orbit coupling rest on a further run, with no atom moved. All the others leave it out. With Pa to Cm we haven't tested the coupling's effect on the formation energy against measurement, and it can differ much between functionals and between programs.", "The hull is built from a list of measured and predicted phases of these elements, in the same method. Most of those were relaxed by a learned potential and then loosely by DFT, which in a few left the potential's cell as it was.", "In our tests the cohesive energies of 22 transition metals missed by 0.4 eV per atom on average, and a compound carries its elements' errors in proportion.", "In our tests the cohesive energies of Th to Cm missed by up to 1 eV per atom.", "A label such as U1 counts that element's sites, in the structure's order.", "The formation energy is relative to bcc K, α-U, bcc Nb and O₂ molecules.", "Our list of phases has no other structure of this formula, so none was compared.", "Uranium has no stable isotope, so this crystal is radioactive.", "Where empty 5f levels set the gap, that in r²SCAN can be far narrower than a hybrid functional's, and we haven't tested it against measurement.", "With spin–orbit coupling a gap in r²SCAN is usually too narrow, so it needn't be nearer the real one than the gap without."], "caution": "Some of these results are doubtful; see the notes after them.", "structure": {"cell": {"a": 10.302, "b": 7.579, "c": 13.444}, "sites": [["K", "8d", 0.1427, 0.0084, 0.0588], ["U", "4c", 0.1469, 0.25, 0.7765], ["U", "4c", 0.3151, 0.25, 0.2994], ["Nb", "8d", 0.047, 0.0006, 0.3917], ["O", "4c", 0.0467, 0.25, 0.8894], ["O", "4c", 0.1034, 0.25, 0.3841], ["O", "4c", 0.2171, 0.25, 0.1876], ["O", "4c", 0.2546, 0.25, 0.6698], ["O", "4c", 0.4122, 0.25, 0.4144], ["O", "4c", 0.4816, 0.25, 0.8572], ["O", "8d", 0.058, 0.532, 0.7323], ["O", "8d", 0.107, 0.5492, 0.528], ["O", "8d", 0.2319, 0.5296, 0.3438]], "relaxed_in": "r²SCAN", "before_relaxation": {"source": "a calculated one from the Materials Project", "space_group": "Pnma", "cell": {"a": 10.474, "b": 7.634, "c": 13.634}, "sites": [["K", "8d", 0.1439, 0.0078, 0.059], ["U", "4c", 0.1464, 0.25, 0.775], ["U", "4c", 0.3157, 0.25, 0.2981], ["Nb", "8d", 0.049, 0.0005, 0.3918], ["O", "4c", 0.046, 0.25, 0.8876], ["O", "4c", 0.107, 0.25, 0.3834], ["O", "4c", 0.2168, 0.25, 0.1865], ["O", "4c", 0.253, 0.25, 0.6677], ["O", "4c", 0.4121, 0.25, 0.4134], ["O", "4c", 0.481, 0.25, 0.8553], ["O", "8d", 0.0604, 0.5337, 0.7309], ["O", "8d", 0.1065, 0.5508, 0.5274], ["O", "8d", 0.2327, 0.5312, 0.3417]]}}, "values": {"formation_energy_eV_per_atom": -3.04, "energy_above_hull_meV_per_atom": 0, "cohesive_energy_eV_per_atom": 6.35, "band_gap_eV": 2.4, "gap_is_direct": true, "least_direct_gap_eV": 2.4, "density_g_per_cm3": 5.9, "volume_Å3_per_atom": 14.58, "magnetic_order": "none", "formation_energy_with_spin_orbit_eV_per_atom": -3.056, "band_gap_with_spin_orbit_eV": 2.09, "least_direct_gap_with_spin_orbit_eV": 2.09, "dimensions_of_bonding": 3, "is_polar": false, "nearest_neighbours_Å": {"U–O": 1.81, "Nb–O": 1.95, "K–O": 2.63}, "neighbours": {"K": "8 O at 2.63 to 3.17 Å [1 more O at 3.49 Å]", "U1 and U2": "7 O (2 at 1.81 to 1.84 and 5 at 2.27 to 2.48 Å, the nearest two 176 to 179° apart)", "Nb": "6 O at 1.95 to 2.02 Å [NbO₆ octahedron, angles 77 to 105°]", "O1 and O5": "1 U at 1.84 Å and 4 K at 2.81 to 3.09 Å", "O2 and O6": "2 Nb at 1.98 Å (145 to 148° apart) and 1 U at 2.46 to 2.48 Å", "O3 and O4": "1 U at 1.81 Å and 2 K at 2.63 to 2.68 Å", "O7": "1 Nb at 2.00 Å and 2 U at 2.29 and 2.40 Å", "O8": "2 Nb at 1.95 and 1.97 Å (103° apart) and 1 K at 2.63 Å", "O9": "1 Nb at 2.02 Å, 2 U at 2.27 and 2.36 Å and 1 K at 3.17 Å"}, "shortest_distances_of_other_pairs_Å": {"Nb–Nb": 3.07, "K–K": 3.34, "U–Nb": 3.57, "U–U": 3.82, "K–Nb": 3.91}, "lowest_mixture_of_other_formulas": [{"formula": "K2U2O7", "space_group": "P2_1", "share_of_atoms": 0.489, "formation_energy_eV_per_atom": -3.075, "structure_is_from": "the Materials Project"}, {"formula": "KNb5O13", "space_group": "Pbcm", "share_of_atoms": 0.422, "formation_energy_eV_per_atom": -2.877, "structure_is_from": "the Materials Project"}, {"formula": "UO3", "space_group": "I4/mmm", "share_of_atoms": 0.089, "formation_energy_eV_per_atom": -3.24, "structure_is_from": "our own calculations"}], "energy_above_that_mixture_meV_per_atom": -34}, "notes_on_the_results": {"notes": ["Through its 7 O, each U shares edges with 2 U and 2 Nb, and corners with 2 Nb. Through its 6 O, Nb shares edges with 2 U and 1 Nb, and corners with 2 U and 2 Nb (Nb–O–Nb 145 to 148°). That count leaves out K.", "The relaxed crystal is itself among the listed phases, one from the Materials Project, and the Materials Project or the COD lists a sample in its space group.", "No moments survive from a start with parallel spins.", "The band gap is direct, at Γ. The valence bands are as high at a point near k = (0.17, 0, 0), to within 0.01 eV. Here k is in the reciprocal axes of the conventional cell.", "Its band edges weren't searched for again with spin–orbit coupling, so its gap with that may be too wide."]}, "run_times": {"relaxation_and_ground_state": ["The learned potential PET-OMat, first guess at the structure, which DFT may not use (72 atoms): 12 s on 4 vCPUs (AMD EPYC).", "r²SCAN single point, 2 runs (72 atoms): 27 s (54 k-points) and 31 s (12 k-points, spin-polarised) on 16 vCPUs (AMD EPYC).", "r²SCAN single point (72 atoms, 8 k-points): 27 s on 4 vCPUs (AMD EPYC).", "r²SCAN relaxation (72 atoms, 12 k-points, 11 steps): 3.1 min on 16 vCPUs (AMD EPYC).", "r²SCAN single point with band energies, 2 runs (72 atoms, 12 k-points): 13 s (bands at 4 k-points) and 26 s (bands at 28 k-points) on 16 vCPUs (AMD EPYC).", "r²SCAN+SOC single point with band energies (72 atoms, 8 k-points, bands at 12 k-points): 84 s on 16 vCPUs (AMD EPYC).", "Together these used 1.7 vCPU-hours."]}}